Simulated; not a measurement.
{"formula": "Lu2ReB6", "space_group": "Pbam", "property": "plasma frequency and Fermi velocity", "method": {"name": "r²SCAN", "program": "The DFT code and BoltzTraP2 26.3.1", "known_error": "In our tests on 28 metals, its plasma frequencies missed the measured ones by 13% in the median and were mostly too high, most of all in the magnets Fe and FeSn, at 1.7 and 2.6 times the measured."}, "notes": ["BoltzTraP2 interpolated the bands from 268 irreducible k-points. The sums over the Fermi surface are at 300 K, without spin–orbit coupling. The plasma frequency is Drude's, unscreened. All electrons are taken to have one mean free path λ, which isn't calculated. Correlations that make electrons heavier are left out."], "values": {"plasma_frequency_eV": 2.42, "rms_fermi_velocity_1e5_m_per_s": 3.49, "resistivity_times_mean_free_path_1e-16_ohm_m2": 33.2, "lowest_plasma_frequency_eV": 1.44, "highest_plasma_frequency_eV": 3.51, "resistivity_times_mean_free_path_along_best_axis_1e-16_ohm_m2": 16.1, "resistivity_times_mean_free_path_along_worst_axis_1e-16_ohm_m2": 84.3}, "structure": {"cell": {"a": 9.041, "b": 11.381, "c": 3.596}, "sites": [["Lu", "4g", 0.0568, 0.1296, 0], ["Lu", "4g", 0.1776, 0.4138, 0], ["Re", "4g", 0.1388, 0.6795, 0], ["B", "4h", 0.0194, 0.288, 0.5], ["B", "4h", 0.0529, 0.5664, 0.5], ["B", "4h", 0.0993, 0.9723, 0.5], ["B", "4h", 0.1304, 0.8157, 0.5], ["B", "4h", 0.2068, 0.2354, 0.5], ["B", "4h", 0.2493, 0.0803, 0.5]], "relaxed_in": "r²SCAN", "starting_structure": "a calculated one from the Materials Project"}, "ground_state": {"method": "r²SCAN", "program": "dft", "energy_above_hull_meV_per_atom": 0, "magnetic_order": "none"}, "notes_on_the_results": {"notes": ["The plasma frequency is 3.51 eV along c, 1.78 along a and 1.44 along b, with a root mean square of 2.42. On their own k-mesh, these sums have 0.19 states per eV and atom at the Fermi level.", "The resistivity times λ is 16.1 × 10⁻¹⁶ Ω m² along c, 60.9 along a and 84.3 along b, with a harmonic mean of 33.2."]}, "run_times": {"this_property": ["r²SCAN single point with band energies, 5 runs (36 atoms, 144 k-points): from 23 s (bands at 50 k-points) to 77 s (bands at 320 k-points) on 16 vCPUs (AMD EPYC), summing to 4.4 min.", "BoltzTraP2, band interpolation and Boltzmann transport, 3 runs (36 atoms, 8 bands): from 3 s (50 irreducible k-points) to 4 s (268 irreducible k-points) on 4 vCPUs (AMD EPYC), summing to 11 s.", "Together these used 71 vCPU-minutes."]}}